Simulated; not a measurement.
{"formula": "Cu2As2O7", "space_group": "C2/m", "property": "a calculation that gave no result", "of": {"calculation": "magnetocrystalline anisotropy", "settings": {"functional": "r2SCAN", "self-consistent": false}}, "method": {"name": "magnetocrystalline anisotropy, for the crystal as relaxed in r²SCAN+U (U = 3 eV on Cu)", "program": "dft"}, "notes": ["The remaining notes are on the crystal's structure and ground state.", "A real form can lie above another if it is made at high pressure or temperature. DFT can also misrank two forms, as r²SCAN puts rutile above anatase, and hcp Co above bcc.", "In our tests on ten oxides and oxychlorides of divalent Cu, the gap in r²SCAN with a U missed measured ones by 0.4 eV on average, and was from 1.0 too narrow to 0.4 too wide.", "r²SCAN+U can choose the wrong magnetic order, or give one to a crystal that really has none."], "structure": {"cell": {"a": 7.153, "b": 8.254, "c": 4.886, "beta": 110.78}, "sites": [["Cu", "4g", 0, 0.314, 0], ["As", "4i", 0.2085, 0, 0.4041], ["O", "2c", 0, 0, 0.5], ["O", "4i", 0.4002, 0, 0.7302], ["O", "8j", 0.2101, 0.1675, 0.2156]], "relaxed_in": "r²SCAN+U (U = 3 eV on Cu)", "starting_structure": "a calculated one from the Materials Project"}, "ground_state": {"method": "r²SCAN+U", "program": "dft", "energy_above_hull_meV_per_atom": 15, "magnetic_order": "antiferromagnetic"}, "notes_on_the_results": {"notes": ["The anisotropy is not settled, since second variation couldn't be solved, and self-consistent runs alone aren't made for an order of so low a symmetry. The finest k-mesh has 40 points, with a smearing of 0.05 eV.", "The remaining notes are on the crystal's structure and ground state.", "Another structure of this formula, a measured one (COD 4505377) in space group C2/c, lies 11 meV per atom below the crystal."]}, "run_times": {"this_calculation": ["r²SCAN single point with force-theorem magnetic anisotropy, stopped by an error (22 atoms, 40 k-points, spin-polarised): 28 s on 16 vCPUs (AMD EPYC).", "r²SCAN single point (22 atoms, 40 k-points, spin-polarised): 30 s on 4 vCPUs (AMD EPYC).", "pymatgen, Ewald sums of magnetic dipoles: 1 s on 4 vCPUs (Intel Xeon).", "Together these used 9.5 vCPU-minutes."]}}